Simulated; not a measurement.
{"formula": "CrRuP", "space_group": "Pnma", "property": "refractive index and optical absorption", "method": {"name": "r²SCAN by independent particles, moved to HSE06's gap, without excitons, local fields, phonons or spin–orbit coupling", "program": "dft", "known_error": "We have no test on magnets, and in our tests on 54 other crystals with direct gaps over 1.2 eV, it missed the refractive index measured below the gap by 3% on average."}, "notes": ["In a magnet one shift for all transitions is crude, and those within an ion's own shell, which colour many such crystals, are missing.", "HSE06 can open a false gap in a magnetic chalcogenide, pnictide or intermetallic compound of V, Cr, Fe, Co or Ni that is really a metal, or make a real gap far too wide: in one of our tests three times the measured one.", "The onsets share the error of HSE06's gap. In our tests on 44 magnetic insulators of 3d metals, HSE06 missed the measured gap, mostly an edge of absorption, by 0.7 eV on average, and was usually too wide.", "Coordinates of k are in the reciprocal axes of the conventional cell.", "The remaining notes are on the crystal's structure and ground state.", "r²SCAN can choose the wrong magnetic order, or give one to a crystal that really has none."], "caution": "The crystal's structure or ground state is in some doubt; see the notes after the results.", "values": {"refractive_index_at_long_wavelengths": 5.39, "electronic_permittivity": 29.0, "refractive_index_at_589_nm": 4.84, "refractive_index_at_589_nm_by_polarisation": {"along a": 4.62, "along b": 4.71, "along c": 5.18}, "birefringence_at_long_wavelengths": 0.669, "birefringence_at_589_nm": 0.569, "abbe_number": null, "onset_of_direct_absorption_at_1_per_μm_eV": 0.51, "onset_above_band_gap_eV": 0.2, "onset_of_direct_absorption_at_10_per_μm_eV": 1.15, "direct_absorption_at_589_nm_per_μm": 57, "efficiency_of_an_ideal_solar_cell_0.5_μm_thick_by_direct_absorption_percent": 5.3}, "structure": {"cell": {"a": 6.165, "b": 3.771, "c": 6.89}, "sites": [["Cr", "4c", 0.0265, 0.25, 0.1734], ["Ru", "4c", 0.1484, 0.25, 0.5644], ["P", "4c", 0.2725, 0.25, 0.8775]], "relaxed_in": "r²SCAN", "starting_structure": "a calculated one, made by putting other elements into a structure from the Materials Project or the Crystallography Open Database and relaxing it with the learned potential PET-OMat"}, "ground_state": {"method": "r²SCAN", "program": "dft", "energy_above_hull_meV_per_atom": 0, "magnetic_order": "antiferromagnetic"}, "notes_on_the_results": {"notes": ["Every transition is moved up by 0.22 eV, which makes the least direct gap 0.50 eV, as in HSE06. The band gap in HSE06 is 0.31 eV, and without phonons nothing is absorbed between the two.", "The transition across r²SCAN's least direct gap, at a point near k = (0, 0.03, 0), is weak: its Kane energy 2|p|²/m is 0.31 eV, as a mean over polarisations (0.92 along a, 0.00 along b and 0.00 along c). The first transition at that point whose mean Kane energy is 1 eV or more lies 1.46 eV higher.", "Some polarisation reaches 1 per μm at 0.50 eV, and at 0.82 eV all of them do, a spread of 0.32 eV. By axis, it is first reached at 0.50 eV along a, 0.80 eV along b and 0.82 eV along c.", "Up to 8 eV, the mean ε₂, smoothed by 0.1 eV, has peaks of 30 at 1.7 eV and 30 at 2.5 eV.", "Light of 589 nm lies above the direct gap, so the index there is the real part of a complex one, which we haven't tested and which can change fast with the wavelength. The mean index doesn't rise from 656 nm to 486, where it is 5.20 and 4.30, so it has no Abbe number.", "Sunlight (AM1.5G) offers 68.8 mA/cm² above the band gap of 0.31 eV, of which a film 500 nm thick on a mirror, with no reflection at its front, absorbs 65.0 by direct transitions. With only the radiative loss of a perfect absorber with that gap, a film's efficiency would be 5.3%.", "The remaining notes are on the crystal's structure and ground state.", "Calculated moments can open a gap as narrow as this crystal's in one that is really a metal, as r²SCAN's do in TaSe₂, though a real gap may also be wider."]}, "run_times": {"this_property": ["HSE06 single point with band energies, 3 runs (12 atoms, 54 k-points, spin-polarised): from 46 s (bands at 7 k-points) to 86 s (bands at 9 k-points) on 16 vCPUs (AMD EPYC), summing to 3.1 min.", "HSE06 single point (12 atoms, 54 k-points, spin-polarised): 76 s on 16 vCPUs (AMD EPYC).", "r²SCAN single point with independent-particle optics (12 atoms, 224 k-points, 112-point k-mesh for the optics, 146 bands, k·p interpolation between the k-points, spin-polarised): 2.6 min on 4 vCPUs (AMD EPYC 9R45).", "r²SCAN single point with independent-particle optics (12 atoms, 224 k-points, 1 k-point for the optics, 55 empty bands, spin-polarised): 86 s on 4 vCPUs (AMD EPYC).", "Together these used 86 vCPU-minutes."]}}